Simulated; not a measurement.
{"formula": "RbGaS2", "space_group": "C2/c", "property": "infrared spectrum", "method": {"name": "r²SCAN+rVV10, from the harmonic vibrations at Γ and the Born charges, with the response to a field in r²SCAN", "program": "dft", "known_error": "In our tests of r²SCAN on 200 measured infrared and Raman lines of 41 crystals, half of the frequencies were within 1.6% and nine in ten within 7%, soft ones worst, but no intensity was compared with a measurement."}, "notes": ["By symmetry, the optical modes are 23Ag + 25Bg, seen in Raman spectra alone; and 22Au + 23Bu, seen in infrared spectra alone.", "Only a few kinds of bond are examined in naming a mode's motion, so it may also stretch others.", "The lines are at their harmonic, transverse frequencies. Stability away from Γ wasn't calculated. Intensities are areas, averaged over directions and for a mole of the formula as it's written. A relative one has the largest as 100, and is null where symmetry forbids the line. Brackets give the direction of the field that is absorbed. Only the main shares of the kinetic energy are given.", "The remaining notes are on the crystal's structure and ground state.", "The gap in r²SCAN+rVV10 is typically 20 to 30% too narrow, by our tests."], "caution": "Some of these results are doubtful; see the notes after them.", "values": {"infrared_active_lines": 45, "strongest_line_cm-1": 307, "its_intensity_km_per_mol": 176, "total_intensity_km_per_mol": 959, "highest_polar_longitudinal_frequency_cm-1": 398, "lines": [{"frequency_cm-1": 37, "symmetry": "Bg", "relative_intensity": null, "raman_active": true, "kinetic_energy": "Rb 37%, Ga 33%, S 30%"}, {"frequency_cm-1": 37, "symmetry": "Ag", "relative_intensity": null, "raman_active": true, "kinetic_energy": "Rb 37%, Ga 33%, S 30%"}, {"frequency_cm-1": 51, "symmetry": "Bu (⊥ b)", "relative_intensity": 0, "raman_active": false, "kinetic_energy": "Rb 95%"}, {"frequency_cm-1": 51, "symmetry": "Au (∥ b)", "relative_intensity": 0, "raman_active": false, "kinetic_energy": "Rb 94%"}, {"frequency_cm-1": 52, "symmetry": "Bg", "relative_intensity": null, "raman_active": true, "kinetic_energy": "Rb 99%"}, {"frequency_cm-1": 52, "symmetry": "Ag", "relative_intensity": null, "raman_active": true, "kinetic_energy": "Rb 99%"}, {"frequency_cm-1": 54, "symmetry": "Bu (⊥ b)", "relative_intensity": 5, "raman_active": false, "kinetic_energy": "Rb 69%, S 22%"}, {"frequency_cm-1": 54, "symmetry": "Au (∥ b)", "relative_intensity": 5, "raman_active": false, "kinetic_energy": "Rb 70%, S 22%"}, {"frequency_cm-1": 59, "symmetry": "Bg", "relative_intensity": null, "raman_active": true, "kinetic_energy": "Rb 57%, S 28%"}, {"frequency_cm-1": 59, "symmetry": "Ag", "relative_intensity": null, "raman_active": true, "kinetic_energy": "Rb 58%, S 28%"}, {"frequency_cm-1": 64, "symmetry": "Bg", "relative_intensity": null, "raman_active": true, "kinetic_energy": "Rb 82%"}, {"frequency_cm-1": 64, "symmetry": "Ag", "relative_intensity": null, "raman_active": true, "kinetic_energy": "Rb 81%"}, {"frequency_cm-1": 65, "symmetry": "Bu (⊥ b)", "relative_intensity": 2, "raman_active": false, "kinetic_energy": "Rb 63%, S 23%"}, {"frequency_cm-1": 65, "symmetry": "Au (∥ b)", "relative_intensity": 2, "raman_active": false, "kinetic_energy": "Rb 63%, S 24%"}, {"frequency_cm-1": 72, "symmetry": "Bg", "relative_intensity": null, "raman_active": true, "kinetic_energy": "Ga 61%, S 38%"}, {"frequency_cm-1": 75, "symmetry": "Ag", "relative_intensity": null, "raman_active": true, "kinetic_energy": "Rb 74%, Ga 16%"}, {"frequency_cm-1": 77, "symmetry": "Bg", "relative_intensity": null, "raman_active": true, "kinetic_energy": "Rb 80%"}, {"frequency_cm-1": 77, "symmetry": "Bu (⊥ b)", "relative_intensity": 1, "raman_active": false, "kinetic_energy": "Rb 90%"}, {"frequency_cm-1": 79, "symmetry": "Bg", "relative_intensity": null, "raman_active": true, "kinetic_energy": "Rb 94%"}, {"frequency_cm-1": 80, "symmetry": "Ag", "relative_intensity": null, "raman_active": true, "kinetic_energy": "Rb 59%, Ga 25%, S 15%"}, {"frequency_cm-1": 80, "symmetry": "Au (∥ b)", "relative_intensity": 2, "raman_active": false, "kinetic_energy": "Rb 79%"}, {"frequency_cm-1": 83, "symmetry": "Bg", "relative_intensity": null, "raman_active": true, "kinetic_energy": "Rb 48%, Ga 29%, S 23%"}, {"frequency_cm-1": 85, "symmetry": "Ag", "relative_intensity": null, "raman_active": true, "kinetic_energy": "Rb 73%"}, {"frequency_cm-1": 85, "symmetry": "Bu (⊥ b)", "relative_intensity": 1, "raman_active": false, "kinetic_energy": "Rb 47%, Ga 35%, S 18%"}, {"frequency_cm-1": 86, "symmetry": "Au (∥ b)", "relative_intensity": 0, "raman_active": false, "kinetic_energy": "Rb 59%, Ga 27%"}, {"frequency_cm-1": 94, "symmetry": "Bu (⊥ b)", "relative_intensity": 0, "raman_active": false, "kinetic_energy": "Ga 56%, S 44%"}, {"frequency_cm-1": 94, "symmetry": "Bg", "relative_intensity": null, "raman_active": true, "kinetic_energy": "Ga 56%, S 44%"}, {"frequency_cm-1": 96, "symmetry": "Au (∥ b)", "relative_intensity": 0, "raman_active": false, "kinetic_energy": "Rb 87%"}, {"frequency_cm-1": 97, "symmetry": "Bu (⊥ b)", "relative_intensity": 2, "raman_active": false, "kinetic_energy": "Rb 74%"}, {"frequency_cm-1": 97, "symmetry": "Au (∥ b)", "relative_intensity": 0, "raman_active": false, "kinetic_energy": "Rb 82%"}, {"frequency_cm-1": 97, "symmetry": "Bg", "relative_intensity": null, "raman_active": true, "kinetic_energy": "Rb 72%, S 15%"}, {"frequency_cm-1": 97, "symmetry": "Ag", "relative_intensity": null, "raman_active": true, "kinetic_energy": "Rb 72%, S 15%"}, {"frequency_cm-1": 105, "symmetry": "Bu (⊥ b)", "relative_intensity": 14, "raman_active": false, "kinetic_energy": "Rb 56%, Ga 27%, S 17%"}, {"frequency_cm-1": 107, "symmetry": "Au (∥ b)", "relative_intensity": 0, "raman_active": false, "kinetic_energy": "S 86%"}, {"frequency_cm-1": 107, "symmetry": "Ag", "relative_intensity": null, "raman_active": true, "kinetic_energy": "S 86%"}, {"frequency_cm-1": 108, "symmetry": "Bu (⊥ b)", "relative_intensity": 0, "raman_active": false, "kinetic_energy": "S 85%"}, {"frequency_cm-1": 108, "symmetry": "Bg", "relative_intensity": null, "raman_active": true, "kinetic_energy": "S 87%"}, {"frequency_cm-1": 117, "symmetry": "Au (∥ b)", "relative_intensity": 0, "raman_active": false, "kinetic_energy": "Ga 56%, S 44%"}, {"frequency_cm-1": 117, "symmetry": "Ag", "relative_intensity": null, "raman_active": true, "kinetic_energy": "Ga 56%, S 44%"}, {"frequency_cm-1": 128, "symmetry": "Au (∥ b)", "relative_intensity": 0, "raman_active": false, "kinetic_energy": "Ga 58%, S 36%"}, {"frequency_cm-1": 133, "symmetry": "Bu (⊥ b)", "relative_intensity": 8, "raman_active": false, "kinetic_energy": "Ga 53%, S 47%"}, {"frequency_cm-1": 133, "symmetry": "Au (∥ b)", "relative_intensity": 7, "raman_active": false, "kinetic_energy": "Ga 52%, S 47%"}, {"frequency_cm-1": 134, "symmetry": "Bg", "relative_intensity": null, "raman_active": true, "kinetic_energy": "Ga 55%, S 43%"}, {"frequency_cm-1": 134, "symmetry": "Ag", "relative_intensity": null, "raman_active": true, "kinetic_energy": "Ga 55%, S 43%"}, {"frequency_cm-1": 136, "symmetry": "Bu (⊥ b)", "relative_intensity": 4, "raman_active": false, "kinetic_energy": "S 57%, Ga 35%"}, {"frequency_cm-1": 136, "symmetry": "Au (∥ b)", "relative_intensity": 4, "raman_active": false, "kinetic_energy": "S 56%, Ga 35%"}, {"frequency_cm-1": 137, "symmetry": "Ag", "relative_intensity": null, "raman_active": true, "kinetic_energy": "S 50%, Ga 36%"}, {"frequency_cm-1": 137, "symmetry": "Bg", "relative_intensity": null, "raman_active": true, "kinetic_energy": "S 62%, Ga 30%"}, {"frequency_cm-1": 138, "symmetry": "Ag", "relative_intensity": null, "raman_active": true, "kinetic_energy": "S 43%, Ga 38%, Rb 19%"}, {"frequency_cm-1": 146, "symmetry": "Bu (⊥ b)", "relative_intensity": 0, "raman_active": false, "kinetic_energy": "S 81%, Ga 19%"}, {"frequency_cm-1": 146, "symmetry": "Bg", "relative_intensity": null, "raman_active": true, "kinetic_energy": "S 81%, Ga 19%"}, {"frequency_cm-1": 155, "symmetry": "Bu (⊥ b)", "relative_intensity": 5, "raman_active": false, "kinetic_energy": "Ga 49%, S 44%"}, {"frequency_cm-1": 156, "symmetry": "Bg", "relative_intensity": null, "raman_active": true, "kinetic_energy": "Ga 53%, S 40%"}, {"frequency_cm-1": 190, "symmetry": "Au (∥ b)", "relative_intensity": 0, "raman_active": false, "kinetic_energy": "Ga 62%, S 37%"}, {"frequency_cm-1": 190, "symmetry": "Ag", "relative_intensity": null, "raman_active": true, "kinetic_energy": "Ga 62%, S 37%"}, {"frequency_cm-1": 194, "symmetry": "Bu (⊥ b)", "relative_intensity": 9, "raman_active": false, "kinetic_energy": "S 77%, Ga 21%"}, {"frequency_cm-1": 194, "symmetry": "Bg", "relative_intensity": null, "raman_active": true, "kinetic_energy": "S 77%, Ga 20%"}, {"frequency_cm-1": 194, "symmetry": "Au (∥ b)", "relative_intensity": 8, "raman_active": false, "kinetic_energy": "S 74%, Ga 23%"}, {"frequency_cm-1": 194, "symmetry": "Ag", "relative_intensity": null, "raman_active": true, "kinetic_energy": "S 75%, Ga 22%"}, {"frequency_cm-1": 210, "symmetry": "Bu (⊥ b)", "relative_intensity": 13, "raman_active": false, "kinetic_energy": "S 76%, Ga 23%"}, {"frequency_cm-1": 217, "symmetry": "Bg", "relative_intensity": null, "raman_active": true, "kinetic_energy": "S 79%, Ga 17%"}, {"frequency_cm-1": 307, "symmetry": "Au (∥ b)", "relative_intensity": 98, "raman_active": false, "kinetic_energy": "S 71%, Ga 29%", "motion": "stretches Ga–S"}, {"frequency_cm-1": 307, "symmetry": "Bu (⊥ b)", "relative_intensity": 100, "raman_active": false, "kinetic_energy": "S 72%, Ga 28%", "motion": "stretches Ga–S"}, {"frequency_cm-1": 308, "symmetry": "Ag", "relative_intensity": null, "raman_active": true, "kinetic_energy": "S 64%, Ga 36%", "motion": "stretches Ga–S"}, {"frequency_cm-1": 309, "symmetry": "Bu (⊥ b)", "relative_intensity": 31, "raman_active": false, "kinetic_energy": "S 71%, Ga 29%", "motion": "stretches Ga–S"}, {"frequency_cm-1": 309, "symmetry": "Au (∥ b)", "relative_intensity": 27, "raman_active": false, "kinetic_energy": "S 66%, Ga 34%", "motion": "stretches Ga–S"}, {"frequency_cm-1": 309, "symmetry": "Bg", "relative_intensity": null, "raman_active": true, "kinetic_energy": "S 72%, Ga 28%", "motion": "stretches Ga–S"}, {"frequency_cm-1": 309, "symmetry": "Ag", "relative_intensity": null, "raman_active": true, "kinetic_energy": "S 73%, Ga 27%", "motion": "stretches Ga–S"}, {"frequency_cm-1": 309, "symmetry": "Bg", "relative_intensity": null, "raman_active": true, "kinetic_energy": "S 72%, Ga 28%", "motion": "stretches Ga–S"}, {"frequency_cm-1": 320, "symmetry": "Bu (⊥ b)", "relative_intensity": 50, "raman_active": false, "kinetic_energy": "S 82%, Ga 18%", "motion": "stretches Ga–S"}, {"frequency_cm-1": 328, "symmetry": "Ag", "relative_intensity": null, "raman_active": true, "kinetic_energy": "S 86%", "motion": "stretches Ga–S"}, {"frequency_cm-1": 328, "symmetry": "Au (∥ b)", "relative_intensity": 16, "raman_active": false, "kinetic_energy": "S 85%", "motion": "stretches Ga–S"}, {"frequency_cm-1": 328, "symmetry": "Bu (⊥ b)", "relative_intensity": 16, "raman_active": false, "kinetic_energy": "S 85%", "motion": "stretches Ga–S"}, {"frequency_cm-1": 328, "symmetry": "Bg", "relative_intensity": null, "raman_active": true, "kinetic_energy": "S 85%", "motion": "stretches Ga–S"}, {"frequency_cm-1": 329, "symmetry": "Ag", "relative_intensity": null, "raman_active": true, "kinetic_energy": "S 96%", "motion": "stretches Ga–S"}, {"frequency_cm-1": 330, "symmetry": "Bg", "relative_intensity": null, "raman_active": true, "kinetic_energy": "S 89%", "motion": "stretches Ga–S"}, {"frequency_cm-1": 331, "symmetry": "Au (∥ b)", "relative_intensity": 0, "raman_active": false, "kinetic_energy": "S 98%"}, {"frequency_cm-1": 343, "symmetry": "Au (∥ b)", "relative_intensity": 0, "raman_active": false, "kinetic_energy": "S 57%, Ga 43%", "motion": "stretches Ga–S"}, {"frequency_cm-1": 343, "symmetry": "Ag", "relative_intensity": null, "raman_active": true, "kinetic_energy": "S 57%, Ga 43%", "motion": "stretches Ga–S"}, {"frequency_cm-1": 346, "symmetry": "Ag", "relative_intensity": null, "raman_active": true, "kinetic_energy": "S 81%, Ga 19%", "motion": "stretches Ga–S"}, {"frequency_cm-1": 346, "symmetry": "Bg", "relative_intensity": null, "raman_active": true, "kinetic_energy": "S 81%, Ga 19%", "motion": "stretches Ga–S"}, {"frequency_cm-1": 346, "symmetry": "Bu (⊥ b)", "relative_intensity": 5, "raman_active": false, "kinetic_energy": "S 81%, Ga 19%", "motion": "stretches Ga–S"}, {"frequency_cm-1": 346, "symmetry": "Au (∥ b)", "relative_intensity": 5, "raman_active": false, "kinetic_energy": "S 81%, Ga 19%", "motion": "stretches Ga–S"}, {"frequency_cm-1": 347, "symmetry": "Bu (⊥ b)", "relative_intensity": 0, "raman_active": false, "kinetic_energy": "S 75%, Ga 25%", "motion": "stretches Ga–S"}, {"frequency_cm-1": 347, "symmetry": "Bg", "relative_intensity": null, "raman_active": true, "kinetic_energy": "S 75%, Ga 25%", "motion": "stretches Ga–S"}, {"frequency_cm-1": 360, "symmetry": "Ag", "relative_intensity": null, "raman_active": true, "kinetic_energy": "S 64%, Ga 36%", "motion": "stretches Ga–S"}, {"frequency_cm-1": 366, "symmetry": "Au (∥ b)", "relative_intensity": 0, "raman_active": false, "kinetic_energy": "S 64%, Ga 36%", "motion": "stretches Ga–S"}, {"frequency_cm-1": 368, "symmetry": "Bg", "relative_intensity": null, "raman_active": true, "kinetic_energy": "S 81%, Ga 19%", "motion": "stretches Ga–S"}, {"frequency_cm-1": 368, "symmetry": "Bu (⊥ b)", "relative_intensity": 22, "raman_active": false, "kinetic_energy": "S 81%, Ga 19%", "motion": "stretches Ga–S"}, {"frequency_cm-1": 368, "symmetry": "Au (∥ b)", "relative_intensity": 22, "raman_active": false, "kinetic_energy": "S 81%, Ga 19%", "motion": "stretches Ga–S"}, {"frequency_cm-1": 368, "symmetry": "Ag", "relative_intensity": null, "raman_active": true, "kinetic_energy": "S 81%, Ga 19%", "motion": "stretches Ga–S"}, {"frequency_cm-1": 377, "symmetry": "Bu (⊥ b)", "relative_intensity": 53, "raman_active": false, "kinetic_energy": "S 82%, Ga 18%", "motion": "stretches Ga–S"}, {"frequency_cm-1": 395, "symmetry": "Bg", "relative_intensity": null, "raman_active": true, "kinetic_energy": "S 74%, Ga 26%", "motion": "stretches Ga–S"}]}, "structure": {"cell": {"a": 10.458, "b": 10.457, "c": 15.39, "beta": 99.79}, "sites": [["Rb", "8f", 0.0366, 0.1872, 0.394], ["Rb", "8f", 0.2142, 0.4381, 0.106], ["Ga", "8f", 0.1029, 0.1891, 0.6673], ["Ga", "8f", 0.1441, 0.436, 0.833], ["S", "4e", 0, 0.4325, 0.25], ["S", "4e", 0, 0.9425, 0.25], ["S", "8f", 0.0433, 0.3126, 0.9248], ["S", "8f", 0.2072, 0.0628, 0.5785], ["S", "8f", 0.2449, 0.1876, 0.2496]], "relaxed_in": "r²SCAN+rVV10", "starting_structure": "a measured one from the Crystallography Open Database"}, "ground_state": {"method": "r²SCAN+rVV10", "program": "dft", "energy_above_hull_meV_per_atom": 0, "magnetic_order": "none"}, "notes_on_the_results": {"notes": ["The second strongest line, at 307 cm⁻¹, is 98% as strong as the strongest, so a small error could make them change places.", "The Born charges, as means over directions and each element's atoms, are 1.28 for Rb, 2.35 for Ga and −1.81 for S. A line's dipole needn't follow from the mean Born charges, since their principal values run from 1.88 to 2.91 for Ga and from −3.01 to −1.15 for S.", "The remaining notes are on the crystal's structure and ground state.", "Learned potentials relaxed some other structures of this formula and put them higher, and DFT didn't calculate them, so one may still be lower."]}, "run_times": {"this_property": ["r²SCAN+rVV10 finite-difference Γ-point phonons with their ground state (32 atoms, 16 k-points): 12 min on 16 vCPUs (Intel Xeon).", "r²SCAN DFPT permittivity and Born charges with their ground state (32 atoms, 16 k-points, further k-points of its own for the field's response): 64 s on 16 vCPUs (Intel Xeon).", "Together these used 3.6 vCPU-hours."]}}